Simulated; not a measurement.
{"formula": "MgO", "space_group": "P3m1", "property": "refractive index and optical absorption", "method": {"name": "r²SCAN by independent particles, moved to HSE06's gap, without excitons, local fields, phonons or spin–orbit coupling", "program": "dft", "known_error": "In our tests on 54 crystals with direct gaps over 1.2 eV, it missed the refractive index measured below the gap by 3% on average, while Abbe numbers were about a quarter too high, and absorption near the edge was often only half the measured."}, "notes": ["The onsets rest on HSE06's gap, which is too narrow in such oxides, and leave out excitons, which lower a real edge and so take back some of that error: little of it in MgO, and more than all of it in cubic Li₂O.", "The remaining notes are on the crystal's structure and ground state.", "The gap in r²SCAN is typically 20 to 30% too narrow, by our tests."], "structure": {"cell": {"a": 3.256, "c": 15.486}, "sites": [["Mg", "1a", 0, 0, 0], ["Mg", "1a", 0, 0, 0.3318], ["Mg", "1a", 0, 0, 0.6656], ["Mg", "1b", "1/3", "2/3", 0.1662], ["Mg", "1b", "1/3", "2/3", 0.4974], ["Mg", "1c", "2/3", "1/3", 0.8318], ["O", "1a", 0, 0, 0.2043], ["O", "1a", 0, 0, 0.5368], ["O", "1a", 0, 0, 0.8712], ["O", "1b", "1/3", "2/3", 0.0387], ["O", "1b", "1/3", "2/3", 0.3699], ["O", "1c", "2/3", "1/3", 0.7043]], "relaxed_in": "r²SCAN", "starting_structure": "a calculated one from the Alexandria database"}, "values": {"refractive_index_at_long_wavelengths": 1.64, "electronic_permittivity": 2.67, "refractive_index_at_589_nm": 1.66, "refractive_index_at_589_nm_by_polarisation": {"across c": 1.65, "along c": 1.66}, "birefringence_at_long_wavelengths": 0.008, "birefringence_at_589_nm": 0.009, "abbe_number": 44, "onset_of_direct_absorption_at_1_per_μm_eV": 5.26, "onset_above_band_gap_eV": 0.04, "onset_of_direct_absorption_at_10_per_μm_eV": 5.78, "direct_absorption_at_589_nm_per_μm": 0, "efficiency_of_an_ideal_solar_cell_0.5_μm_thick_by_direct_absorption_percent": 0.0}, "measured": ["Measured on MgO (Fm-3m): electronic permittivity 2.944 (single crystal, 300 K).", "Measured on MgO (Fm-3m): electronic permittivity 2.95 (square of refractive index).", "Measured on MgO (NaCl type, Fm-3m): electronic permittivity 3.", "Measured on MgO (Fm-3m): refractive index 1.71 (at 2000 nm).", "Measured on MgO (Fm-3m): refractive index 1.735 (at 589 nm).", "Measured on MgO (Fm-3m): refractive index 1.7227 (polycrystal, at 1000 nm, 293 K).", "Measured on MgO (Fm-3m): refractive index 1.7 (infrared material).", "Measured on MgO (Fm-3m): refractive index 1.74 (mean index).", "Measured on MgO (Fm-3m): refractive index 1.74 (at 589 nm).", "Measured on MgO (Fm-3m): refractive index 1.736 (visible spectrum).", "Measured on MgO (Fm-3m): refractive index 1.7366 (at 589 nm, isotropic)."], "ground_state": {"method": "r²SCAN", "program": "dft", "energy_above_hull_meV_per_atom": 129, "magnetic_order": "none"}, "notes_on_the_results": {"notes": ["Every transition is moved up by 0.94 eV, which makes the least direct gap 5.22 eV, as in HSE06. That is also its band gap.", "The transition across r²SCAN's least direct gap, at Γ, is allowed: its Kane energy 2|p|²/m is 2.95 eV, as a mean over polarisations (0.00 across c and 8.9 along c). Another strong transition lies only 0.14 eV higher, and isn't counted.", "Some polarisation reaches 1 per μm at 5.22 eV, and at 5.36 eV all of them do, a spread of 0.14 eV. By axis, it is first reached at 5.36 eV across c and 5.22 eV along c.", "Up to 12 eV, the mean ε₂, smoothed by 0.1 eV, has a peak of 3.2 at 9.7 eV.", "The remaining notes are on the crystal's structure and ground state.", "The crystal lies 129 meV per atom above another structure of this formula, a measured one (COD 9006768) in space group Fm-3m."]}, "run_times": {"this_property": ["HSE06 single point with band energies (12 atoms, 36 k-points, bands at 3 k-points): 15 s on 16 vCPUs (AMD EPYC).", "r²SCAN single point with independent-particle optics (12 atoms, 144 k-points, 81 bands, k·p interpolation between the k-points): 32 s on 4 vCPUs (AMD EPYC).", "r²SCAN single point with independent-particle optics (12 atoms, 144 k-points, 1 k-point for the optics, 20 empty bands): 10 s on 4 vCPUs (AMD EPYC).", "Together these used 6.8 vCPU-minutes."]}}